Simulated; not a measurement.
{"formula": "La3Ga5TaO14", "space_group": "P321", "property": "surface energy and work function", "of": {"face": "(1 1 -2 1)", "terminations": ["half a plane of O, with O at 0.37 Å beneath it as cut", "half a plane of O, with O at 0.16 Å beneath it as cut"]}, "method": {"name": "r²SCAN on a slab", "program": "dft", "known_error": "In our r²SCAN tests, work functions were 0.2 eV too low on average and up to 0.7 (37 faces of 16 crystals), and five elements' mean surface energies within 21% of measurement; compounds' are untested."}, "notes": ["The surface stress is rough: in our test on one face of a metal, it went from 0.8 to 1.9 N/m with the mesh and the thickness.", "The cut leaves half of one plane on each side, and a face that ends in a whole plane can have very different values.", "The slab's two sides differ, so its energy and stress are their means, and any pair of numbers is in the order of the terminations.", "The slab is bare and stoichiometric. A learned potential (PET-OMat) chose its cut and starting positions, from which r²SCAN relaxed it, with its middle held. A reconstruction may have been missed, and no other thickness was tried.", "The values leave out spin–orbit coupling."], "values": {"mean_surface_energy_J_per_m2": 0.7, "work_function_eV": [4.13, 4.0], "mean_tensile_surface_stress_averaged_over_directions_N_per_m": 1.7, "outer_atoms_move_out_from_slab_middle_A": [{"O": -0.42}, {"O": -0.23}]}, "structure": {"cell": {"a": 8.243, "c": 5.227}, "sites": [["La", "3e", 0.4267, 0, 0], ["Ga", "2d", "1/3", "2/3", 0.4699], ["Ga", "3f", 0.7581, 0, 0.5], ["Ta", "1a", 0, 0, 0], ["O", "2d", "1/3", "2/3", 0.8168], ["O", "6g", 0.0773, 0.2198, 0.7622], ["O", "6g", 0.1453, 0.6875, 0.3058]], "relaxed_in": "r²SCAN", "starting_structure": "a calculated one from the Materials Project", "slab": {"atoms": 92, "thickness_A": 12.9, "surface_cell": {"a": 9.76, "b": 9.76, "gamma": 94.0}}}, "ground_state": {"method": "r²SCAN", "program": "dft", "energy_above_hull_meV_per_atom": 71, "magnetic_order": "none"}, "notes_on_the_results": {"notes": ["Relaxing forms new Ga–O bonds of 1.90 Å in place of severed ones.", "The cut breaks 8.4 La–O (2.44 to 2.93 Å), 4.2 Ga–O (1.85 to 1.87 Å) and 1.1 Ta–O (2.02 Å) bonds per nm², besides 2.1 Ga–O (2.70 Å) contacts, for the two new faces together.", "Another cut of this face gives 0.73 J/m², as the mean of its two sides.", "The remaining notes are on the crystal's structure and ground state.", "The ground state's Fermi level lies about 0.8 eV above a gap of about 4.3 eV, with 1 electron between them for every 23 atoms.", "Spin–orbit coupling takes the ground state's density of states at the Fermi level from 0.15 to 0.10 per eV per atom."]}, "run_times": {"this_property": ["The learned potential PET-OMat, first guess at the structure, which DFT may not use (23 atoms): 11 s on 4 vCPUs (AMD EPYC).", "The learned potential PET-OMat, screening and relaxations of candidate slabs, 4 runs: from 2.2 min (at most 112 atoms, 1 face) to 11 min (at most 112 atoms, 9 faces) on 16 vCPUs (AMD EPYC), summing to 29 min.", "r²SCAN relaxation in a fixed cell, 6 runs (cell with vacuum): from 2.4 min (46 atoms, 35 k-points, 11 steps) to 11 min (92 atoms, 16 k-points, 10 steps) on 16 vCPUs, summing to 27 min.", "r²SCAN single point, 9 runs: from 65 s (46 atoms, 77 k-points, cell with vacuum) to 7.3 min (92 atoms, 36 k-points, cell with vacuum) on 16 vCPUs, summing to 32 min.", "r²SCAN single point with band energies, 2 runs (cell with vacuum): 99 s (46 atoms, 77 k-points, bands at 29 k-points) and 4.8 min (92 atoms, 36 k-points, bands at 14 k-points) on 16 vCPUs.", "Together these used 25 vCPU-hours.", "These runs were for 6 cuts of its faces together."]}}